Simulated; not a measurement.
{"step": "Al(CH2CHCH2)Cl* → Al(CH2CHCH2)* + Cl*", "face": "IrAl(110)", "about": "Part of a network of reactions for the thermal atomic layer deposition of IrAl on itself. The slab was cut from the crystal at rev-vdW-DF2's lattice (a = 3.006 Å), and is 6.5 Å thick, with its lowest 50% of atoms held and Al and Ir outermost. In rev-vdW-DF2 it had the lowest surface energy, by only 1 to 3%, of 8 endings of 5 low-index faces that aren't polar, each in its smallest cell, at chemical potentials midway between those of the film's equilibria with its two neighbouring solids. In rev-vdW-DF2's tests of this slab with Cl, CO and an adatom, a finer k-mesh than the energies' moved an energy of adsorption by up to 0.04 eV (2.2%), a wider cell (where the site was the same) by 0.02 eV (1.0%), and more held layers by 0.08 eV (4.1%), where the percentages are of those energies' mean size.", "method": "Plane-wave PAW DFT in our DFT code. rev-vdW-DF2 made the structures and vibrations, from starts that learned potentials proposed, and r²SCAN+rVV10, optB88-vdW and RPBE are single points on those structures. optB88-vdW is close kin to rev-vdW-DF2, so their agreement shows little, and RPBE has no dispersion, so it binds large fragments too weakly. A star marks what is adsorbed. Each fragment is alone in its cell on a clean face, where a film that grows is crowded and rough. Energies are electronic, with no zero-point energy unless they say so. The slab is Al32Ir32, with its lowest 32 atoms held, in a cell of 1.02 nm² by 25 Å, with a dipole correction. Its k-mesh is 2×2 shifted for structures and 3×3 for energies, which are extrapolated from a Gaussian smearing of 0.2 eV. Each energy had a search for lower electronic states. rev-vdW-DF2's also tested for a magnet, and the other methods have spin only where it found one. Wavenumbers are with the slab held still, so by the reduced mass the stretch of a bond to one of its atoms is too low, by up to about half where that atom is much the lighter. Reactants and products are each at their lowest found, and apart, from runs that aren't among those timed here. Atoms count as bonded within 1.22 times the sum of their covalent radii plus 0.1 Å, and hollows of different stacking aren't told apart.", "search": "The learned potential PET-MAD began 18 scans and 40 guesses with the bonds half made, and refined the lowest, which it also tried at 24 other places. Another learned potential climbed from 32 copies of the lowest tops. DFT tried 2 of the lowest paths, and a lower one may exist. Moves between sites and conformers are taken to be faster than the step. One calculator jumped between all these structures, which is the likely cause of any warning on its trajectory's energy.", "known_errors": ["Against 15 barriers of small molecules on Ru, Rh, Ir and NiAl, derived from measurements (three are those of functionals that match molecular beams, one of them RPBE), the mean absolute error was 0.41 eV (46% of the mean size) in rev-vdW-DF2, 0.50 (55%) in r²SCAN+rVV10, 0.35 (39%) in optB88-vdW and 0.16 (18%) in RPBE. On average rev-vdW-DF2 put the 7 from the gas 0.56 eV (77%) too low, the 5 splittings on the surface 0.29 eV (31%) too low and the 3 recombinations 0.28 eV (22%) too high. In rev-vdW-DF2, 29 differences between them of over 0.2 eV (0.87 on average) were 58% off, and 86% had the right sign. So rev-vdW-DF2 missed our pass mark (0.2 eV and 25%, with differences under 50% off and 85% right in sign). RPBE met it. Trends between faces are barely tested. No measured case had a halogen, a precursor or a large ligand, or was on Mo or a silicide.", "In all 26 whole reactions that were checked against tabulated enthalpies (of metal halides, carbonyls and RuO₄), all four methods put the way from the gaseous precursor to the film too far uphill, by a mean 1.6 to 1.9 eV a molecule (47% to 57% of the mean size). Their spread doesn't show this error, and how it's shared among the steps is unknown.", "A random 162 steps were searched again on PET-MAD alone, about three times as hard and from another seed. In rev-vdW-DF2 its top was over 0.1 eV lower (about 14% of a typical barrier) in 24, and that much higher in 11. Only 10 of the lower ones were converged saddles that lead to the products, and those were at most 0.5 eV lower.", "As a test of the program alone, VASP made r²SCAN+rVV10 single points on the same structures for 1099 steps of smaller fragments without spin. Its barriers differed from our DFT code's by a mean 0.004 eV (0.6% of their mean size), and by at most 0.03."], "outcome": "The top is a saddle that was converged on DFT's forces, with a negative curvature along its mode. DFT relaxations from its two sides gave the structures before and after it. Those could stop at 0.05 eV/Å, so either may be a shelf and no true minimum.", "top_above_the_reactants_eV": {"rev-vdW-DF2": 0.9, "r²SCAN+rVV10": 1.04, "optB88-vdW": 0.79, "RPBE": 0.72, "range": "0.32 eV, 37% of their mean size (0.25 eV without RPBE)"}, "reaction_energy_eV": {"rev-vdW-DF2": 0.75, "r²SCAN+rVV10": 0.8, "optB88-vdW": 0.8, "RPBE": 0.97, "range": "0.22 eV, 27% of their mean size (0.05 eV without RPBE)", "signs": "agree"}, "rates": {"about": "By transition-state theory, at kT/h over the highest in free energy of the top and the two sides, with no tunnelling, diffusion or count of equivalent paths. Where two fragments meet, a constant is per site, and is to be multiplied by both coverages. The adsorbate's atoms vibrate harmonically on a rigid slab, with imaginary modes and those under 50 cm⁻¹ raised to that, which understates the entropy of what is loosely bound.", "°C": [200, 300, 400], "forward": {"rev-vdW-DF2_zero_point_change_to_the_top_eV": -0.02, "rev-vdW-DF2_prefactor_over_the_top_at_300_°C_per_s": "3.8e+13", "log10_rate_constant_per_s": {"rev-vdW-DF2": [4.2, 5.9, 7.1], "r²SCAN+rVV10": [2.6, 4.6, 6.0], "optB88-vdW": [4.2, 5.7, 6.9], "RPBE": [2.4, 4.3, 5.6], "range": [1.8, 1.6, 1.5], "range_without_RPBE": [1.6, 1.3, 1.1]}}, "backward": {"rev-vdW-DF2_zero_point_change_to_the_top_eV": -0.02, "rev-vdW-DF2_prefactor_over_the_top_at_300_°C_per_s": "7.3e+13", "log10_rate_constant_per_s": {"rev-vdW-DF2": [12.5, 12.8, 13.0], "r²SCAN+rVV10": [11.3, 11.8, 12.2], "optB88-vdW": [13.0, 13.1, 13.1], "RPBE": [13.0, 13.1, 13.1], "range": [1.7, 1.3, 0.9], "range_without_RPBE": [1.7, 1.3, 0.9]}}}, "in_rev-vdW-DF2": {"apart": {"Al(CH2CHCH2)Cl*": "Al to 2 Al and 2 Ir; C to 1 Ir (×2)", "Al(CH2CHCH2)*": "Al to 1 Al and 2 Ir; C to 1 Ir (×2)", "Cl*": "Cl to 2 Al and 1 Ir"}, "along_the_path": {"before": {"eV_against_the_top_on_the_structures_mesh": -0.77, "parting_Al1–Cl10_Å": 2.15, "bonded": "Al to 2 Al and 2 Ir; C to 1 Ir"}, "top": {"eV_against_the_top_on_the_structures_mesh": 0.0, "parting_Al1–Cl10_Å": 2.69, "bonded": "Al to 2 Al and 2 Ir; Cl to 1 Al"}, "after": {"eV_against_the_top_on_the_structures_mesh": -0.07, "parting_Al1–Cl10_Å": 3.27, "bonded": "Al to 2 Al and 2 Ir; Cl to 1 Al and 1 Ir"}}, "at_the_top": {"bonds_to_the_slab_Å": {"Al1–Ir(s)": [2.47, 2.53], "Al1–Al(s)": [2.73, 3.05], "Cl10–Al(s)": [2.45]}, "own_bonds_Å": {"Al1–C2": 1.98, "C2–C5": 1.48, "C5–C7": 1.35, "Al1–Cl10": 2.69}, "bader_charge_e": 0.58, "bader_charges_e": {"Al1": 1.98, "C2": -0.63, "C5": -0.06, "C7": -0.09, "Cl10": -0.74}, "work_function_eV": {"clean": 5.22, "with_it": 4.89}, "d_band_centre_of_the_bonded_atoms_when_clean_eV": -1.69, "largest_move_of_a_slab_atom_Å": 0.16, "wavenumbers_cm-1": "91i 38 70 80 90 102 143 178 196 236 278 404 578 649 701 868 918 969 984 1003 1166 1281 1380 1411 1589 2957 3018 3031 3035 3130", "structure_Å": "Al1 0.00 0.00 1.82; C2 -0.54 0.35 3.70; H3 0.15 1.12 4.09; H4 -0.47 -0.56 4.31; C5 -1.92 0.85 3.52; H6 -2.71 0.08 3.53; C7 -2.28 2.12 3.25; H8 -1.54 2.93 3.22; H9 -3.32 2.40 3.09; Cl10 2.44 -1.09 2.12; Al(s) -2.06 1.34 0.02; Al(s) 1.47 -1.24 -0.12; Ir(s) -1.13 -1.14 -0.14; Ir(s) 0.58 1.31 -0.19"}}, "notes": ["In RPBE the top lies below the reactants or the products, so the barrier is only the rise to the higher of those."], "run_times": ["a search for a fragment's poses with the learned potential PET-MAD (74 atoms): 588 s on 16 vCPUs (Intel Xeon).", "a search for a step's saddles with the learned potential PET-MAD (74 atoms): 1,315 s on 16 vCPUs (Intel Xeon).", "rev-vdW-DF2 search for a saddle and its ends in our DFT code, with the learned potential PET-MAD choosing the steps (74 atoms): 442 s on 16 vCPUs (AMD EPYC).", "rev-vdW-DF2 relaxation of a slab in our DFT code (64 atoms): 18 s on 16 vCPUs (AMD EPYC).", "rev-vdW-DF2 single point on a slab in our DFT code, with a search for lower electronic states, 3 runs (64 to 74 atoms): 13 to 690 s each on 16 vCPUs (AMD EPYC, Intel Xeon).", "r²SCAN+rVV10 single point on a slab in our DFT code, with a search for lower electronic states, 2 runs (64 to 74 atoms): 79 to 265 s each on 16 vCPUs (AMD EPYC, Intel Xeon).", "optB88-vdW single point on a slab in our DFT code, with a search for lower electronic states, 2 runs (64 to 74 atoms): 30 to 35 s each on 16 vCPUs (AMD EPYC).", "RPBE single point on a slab in our DFT code, with a search for lower electronic states, 2 runs (64 to 74 atoms): 19 to 59 s each on 16 vCPUs (AMD EPYC, Intel Xeon).", "searches for saddles and their ends with a learned potential, and not DFT (74 atoms): 24 s on one shared H100.", "rev-vdW-DF2 force constants of an adsorbate by finite differences in our DFT code, 2 runs (74 atoms): 304 to 414 s each on 16 vCPUs (AMD EPYC)."]}